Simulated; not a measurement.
{"material": "amorphous Sb₂₁In₂₀Ge₆Se₅₃", "nominal_atomic_percent": {"Ge": 6.0, "In": 20.0, "Sb": 21.0, "Se": 53.0}, "how_its_cells_were_made": "A learned potential (a NEP) cooled 6 melts of about 100 atoms (starting temperature 1200 K) at 0.7 to 2.1 K/ps, under 0.3 GPa, and another, PET-MAD, annealed them. VASP, in r²SCAN+rVV10 without spin, then relaxed each glass's atoms and volume at 0 K. The melts were cooled under a load, which was chosen to bring six trial glasses near their measured densities. So fast a quench leaves more disorder than a real glass has, and the composition may really crystallise or unmix.", "remarks": ["Some of these results are doubtful; see the notes after them."], "cells": 5, "density": {"method": "The volume that VASP's r²SCAN+rVV10 gave after the learned potential's quench.", "known_error": "It was about 4% under the measured density in 32 chalcogenide glasses and films.", "g_per_cm3": 5.44}, "thermal_conductivity": {"method": "Calculated by the harmonic theory of Allen and Feldman, in r²SCAN+rVV10 without spin, by our plane-wave PAW DFT code. That relaxed each cell's atoms again at its volume, to 0.003 eV/Å, and found its force constants by perturbation theory, at 300 eV and Γ. They were interpolated to 4×4×4 wavevectors, with the long-ranged forces of the Born charges. A mode's diffusivity sums its couplings to the others by the heat flux, and we gave that sum's delta function a Gaussian's standard deviation of 0.37 to 0.39 meV, which is four spacings of the lower half of the modes. The modes have Bose–Einstein statistics, and the structure is frozen at every temperature. Anharmonicity, the long free paths of sound waves, any electrons' heat and a film's interfaces are left out.", "known_error": "It usually reads low, and it failed its check on changes. For about 35 chalcogenide glasses and films at room temperature, it gave a median of about 0.75 of the measured value, and 0.6 to 1.15 for eight in ten. Most bulk selenides read about 0.7, as did Ge₂Sb₂Te₅, the best-measured film, while one laboratory's films and two Te-rich glasses mostly read high. It followed the changes among bulk Ge–Ga–Se glasses, but among like tellurides it did worse than assuming none. Other temperatures are unchecked, and many such glasses soften or crystallise below 600 K.", "numerical_tests": "In tests on about ten chalcogenide cells, another k-point moved the value at 300 K by up to 4%, and the recommended 500 eV by about 1% at most. Leaving out the Born charges' forces lowered it by 2 to 6%. VASP's force constants, with our own sum, gave 7% more in one cell. Twice the atoms moved GeSe₂'s by −1 ± 3%.", "at_300_k_w_per_m_k": 0.205, "its_standard_error_over_the_cells": 0.004, "by_cell_at_300_k_w_per_m_k": {"1": 0.199, "2": 0.193, "3": 0.211, "4": 0.207, "5": 0.217}, "thermal_diffusivity_at_300_k_mm2_per_s": 0.148, "by_temperature_w_per_m_k": {"100 K": 0.181, "150 K": 0.195, "200 K": 0.201, "250 K": 0.204, "300 K": 0.205, "400 K": 0.207, "500 K": 0.208, "600 K": 0.208}}, "minimum_thermal_conductivity": {"method": "Cahill and Pohl's formula, for comparison, with the speeds of sound from Voigt's averages of VASP's r²SCAN+rVV10 elastic constants. For those a learned potential proposed how the ions follow a strain.", "known_error": "It reads high. For about 35 chalcogenides, the value at 300 K was a median 1.3 times the measured one, and 1.1 to 2.1 for eight in ten. Such cells' Young's moduli average about 14% under the measured ones, so the speeds are probably a little low.", "longitudinal_and_transverse_speeds_km_per_s": [2.61, 1.38], "at_300_k_w_per_m_k": 0.31, "at_high_temperature_w_per_m_k": 0.32}, "thermodynamics": {"method": "Our harmonic sums over the same r²SCAN+rVV10 modes of our DFT code, at constant volume.", "known_error": "They weren't checked against measurements. They leave out anharmonicity, expansion, the glass transition and the configurational entropy.", "heat_capacity_j_per_g_k": {"100 K": 0.201, "150 K": 0.231, "200 K": 0.244, "250 K": 0.25, "300 K": 0.254, "400 K": 0.258, "500 K": 0.26, "600 K": 0.261}, "vibrational_entropy_at_300_k_j_per_k_and_mole_of_atoms": 43.7, "zero_point_energy_mev_per_atom": 22.4}, "vibrations": {"method": "Our sums over the same harmonic r²SCAN+rVV10 modes and Allen–Feldman diffusivities of our DFT code, with the cells pooled. A participation ratio is 1 where all atoms share a mode's energy equally.", "known_error": "They weren't checked against measurements. In four cells of various glasses, VASP's wavenumbers agreed within about 5 cm⁻¹ (root mean square). So small a cell describes the lowest band poorly, and overstates a localised mode's participation ratio.", "columns": ["per cent of the modes", "their mean diffusivity in mm²/s", "per cent of the conductivity at 300 K", "their mean participation ratio at Γ", "per cent of the infrared intensity at Γ, by the Born charges of every cell"], "by_wavenumber_per_cm": {"0 to 20": [1.9, 0.56, 7.4, 0.29, 0.5], "20 to 40": [8.4, 0.32, 18.8, 0.43, 2.8], "40 to 60": [12.4, 0.239, 20.7, 0.47, 4.1], "60 to 80": [11.9, 0.19, 15.6, 0.48, 5.9], "80 to 100": [10.0, 0.149, 10.2, 0.46, 7.5], "100 to 120": [7.5, 0.102, 5.2, 0.35, 9.4], "120 to 140": [6.6, 0.08, 3.6, 0.24, 9.9], "140 to 160": [9.1, 0.083, 5.0, 0.28, 15.8], "160 to 180": [10.0, 0.091, 6.0, 0.31, 16.5], "180 to 200": [8.9, 0.078, 4.5, 0.27, 12.9], "200 to 220": [7.3, 0.051, 2.4, 0.19, 7.5], "220 to 240": [3.5, 0.02, 0.4, 0.07, 3.7], "240 to 260": [1.3, 0.006, 0.0, 0.04, 1.5], "260 to 280": [0.9, 0.004, 0.0, 0.03, 1.5], "280 to 300": [0.3, 0.003, 0.0, 0.02, 0.4], "300 to 320": [0.1, 0.0, 0.0, 0.02, 0.1]}}, "dielectric_response": {"method": "Perturbation theory in r²SCAN+rVV10 by our DFT code, on one shifted k-point, with the ions' part from the harmonic modes at Γ. One soft mode can dominate that part in a cell, so these are medians over every cell.", "known_error": "These weren't checked against measurements, and defect levels in a quenched cell's gap can inflate them. In 99 chalcogenide cells the electronic constant was a median 6% above that of a method in VASP, and the static one 9%. In every cell, the program warned that the k-points may be too few for this response.", "electronic_dielectric_constant": 11.8, "static_dielectric_constant": 32.0, "mean_born_charges_e": {"Ge": 2.38, "In": 3.25, "Sb": 2.13, "Se": -2.3}}, "notes_on_the_results": {"remarks": ["3 of the 6 melts showed Bragg peaks at first, and ended amorphous only when cooled again, faster.", "1 of the 6 melts ended with crystallites or stacked layers, and is left out."]}, "run_times": ["r²SCAN+rVV10 relaxation, perturbation theory with a field and Allen–Feldman sums in our DFT code, 5 runs (98 to 102 atoms): 873 to 1,071 s each on 16 vCPUs (AMD EPYC)."]}